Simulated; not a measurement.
{"formula": "Pd5Ge", "space_group": "C2/m", "property": "orbital make-up of the electronic states", "method": {"name": "r²SCAN, with Löwdin's projections of the states", "program": "our DFT code", "known_error": "In our tests on 61 crystals, our DFT code and VASP agreed within 0.05 eV on a centre and 1 point on a share nine times in ten, but another choice of orbitals often changes a share by 10 to 60% of itself, and typically moves a centre by 0.1 eV, or by 0.3 for an early metal's d and 0.7 for a metal's p."}, "notes": ["Our DFT code projects the states on free atoms' orbitals, made orthogonal by Löwdin's method, and our own script averages over energy, so counts and shares are approximate.", "A shell's centre is the mean energy of the middle 80% of its filled states, over all its element's atoms, and its marks are the means around their 10% and 90% points. Its count includes its share of the bonds, so a formally empty shell has one too.", "Energies are from the Fermi level, and states are counted down to −12 eV, or −17 for Ge 4s and Ge 4p. A shell may have gaps between its marks, so its centre is a mean and needn't be a level. Weight in a distant band can pull a mark far out, and the centre too.", "Densities of states are of both spins, and are converged to about 5%, except beside narrow peaks and in dips. Those at the Fermi level are averaged over about 0.1 eV, so beside a steep edge they take in its tail.", "The rest of the states lies in shells that aren't named, such as most elements' outer s, or in no orbital, as between the atoms. Most metals' empty p shells aren't projected on, so their neighbours' counts and shares take in part of that weight."], "caution": "The crystal's structure or ground state is in some doubt; see the notes after the results.", "structure": {"cell": {"a": 9.028, "b": 4.262, "c": 5.405, "beta": 120.54}, "sites": [["Pd", "2a", 0, 0, 0], ["Pd", "4i", 0.309, 0, 0.6758], ["Pd", "4i", 0.3573, 0, 0.2086], ["Ge", "2c", 0, 0, 0.5]], "relaxed_in": "r²SCAN", "starting_structure": "a calculated one from the Alexandria database"}, "values": {"filled_shells": {"Pd 4d": {"electrons_per_atom": 9.3, "centre_eV": -2.68, "lower_mark_eV": -4.8, "upper_mark_eV": -0.8}, "Ge 4s": {"electrons_per_atom": 1.4, "centre_eV": -9.39, "lower_mark_eV": -10.3, "upper_mark_eV": -2.6}, "Ge 4p": {"electrons_per_atom": 2.6, "centre_eV": -4.4, "lower_mark_eV": -5.8, "upper_mark_eV": -1.4}}, "states_at_the_fermi_level_per_eV_per_atom": 0.54, "mean_states_per_eV_per_atom_in_ranges_from_the_fermi_level": {"−1.5 to 0 eV": 1.47, "−0.3 to 0 eV": 0.64, "0 to 0.3 eV": 0.48, "0 to 1.5 eV": 0.36}, "shares_at_the_fermi_level_percent": {"Pd 4d": 75, "Ge 4p": 8, "Ge 4s": 4, "the rest": 12}, "states_at_the_fermi_level_per_eV_per_atom_of_its_element": {"Pd 4d": 0.49, "Ge 4s": 0.14, "Ge 4p": 0.28}}, "ground_state": {"method": "r²SCAN", "program": "our DFT code", "energy_above_hull_meV_per_atom": 38, "magnetic_order": "none"}, "notes_on_the_results": {"notes": ["Within 1.5 eV of the Fermi level the density of states, per eV and atom and averaged over about 0.1 eV, is highest (2.09) at −1.05 eV. Within 1.5 eV of the Fermi level it is lowest (0.25) at +1.30 eV.", "The remaining notes are on the crystal's structure and ground state.", "The crystal lies 38 meV per atom above another structure of this formula, one from the Materials Project in space group C2/m too but with its atoms arranged differently."]}, "run_times": {"this_property": ["Our DFT code, r²SCAN single point with density of states (6 atoms, 800 k-points, 4,536-point k-mesh for the density of states): 67 s on 16 vCPUs (Intel Xeon)."]}}